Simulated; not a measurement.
{"formula": "CoNiIr2", "space_group": "C2/m", "property": "magnetic ground state among collinear orders", "method": {"name": "r²SCAN", "program": "dft", "known_error": "On metals of V to Ni other than oxides and halides in our tests, it told rightly whether a magnet has a net moment or is an antiferromagnet in 82 of 96, made strong magnets' net moments 14% too large on average, and gave moments to 13 of 22 that have no magnetic order. Its competing phases and elements may have used any of our builds. Put on one zero, their energies agreed within 0.13 meV per atom in nine of ten, but about one magnetic run in fifty ended in another state."}, "notes": ["The moments are spins alone, and a site's is that within a sphere whose radius is about 0.4 of its atom's shortest bond.", "The values with spin–orbit coupling rest on a further run, with no atom moved and the spins started along c. All the others leave it out.", "Moments that are too large can reverse the polarisation's sign, as they do in iron.", "r²SCAN puts the magnetic metals Cr, Fe and Co too low in energy beside many of their compounds, so one that has been made can seem unstable, most of all where that element is among its competing phases.", "In our tests r²SCAN made most magnetic metals' net moments too large, a few by over half. A weak moment can be several times too large, and even a large one may not be real."], "caution": "Some of these results are doubtful; see the notes after them.", "structure": {"cell": {"a": 8.524, "b": 2.648, "c": 4.611, "beta": 100.16}, "sites": [["Co", "2a", 0, 0, 0], ["Ni", "2d", 0, 0.5, 0.5], ["Ir", "4i", 0.2513, 0, 0.7493]], "relaxed_in": "r²SCAN", "starting_structure": "a calculated one from the Alexandria database"}, "values": {"magnetic_order": "ferromagnetic", "kind_of_order_is_decided_in_this_method": true, "net_moment_μB_per_formula_unit": 3.73, "magnetisation_T": 0.85, "site_moments_μB": {"Co": 2.12, "Ni": 0.85, "Ir": 0.47}, "spin_polarisation_at_fermi_level_percent": -17, "with_spin_orbit": {"sizes_of_spin_moments_μB": {"Co": 2.09, "Ni": 0.81, "Ir": 0.41}, "net_spin_moment_μB_per_formula_unit": 3.55}, "without_it_on_the_same_k_points": {"sizes_of_spin_moments_μB": {"Co": 2.12, "Ni": 0.85, "Ir": 0.46}, "net_spin_moment_μB_per_formula_unit": 3.73}, "list_of_orders": [{"order": "parallel spins", "energy_meV_per_magnetic_atom": 0}, {"order": "spins opposed in none of the Co–Co pairs at 2.65 Å, none of the Co–Ni pairs at 2.66 Å and half of the Co–Co pairs at 4.46 Å", "energy_meV_per_magnetic_atom": 6.9}, {"order": "spins opposed in none of the Co–Co pairs at 2.65 Å, none of the Co–Ni pairs at 2.66 Å and all of the Co–Co pairs at 4.46 Å", "energy_meV_per_magnetic_atom": 29}, {"order": "spins opposed in all of the Co–Co pairs at 2.65 Å, half of the Co–Ni pairs at 2.66 Å and half of the Co–Co pairs at 4.46 Å (0.6 μB on Ni)", "energy_meV_per_magnetic_atom": 64}]}, "ground_state": {"method": "r²SCAN", "program": "dft", "energy_above_hull_meV_per_atom": 38}, "notes_on_the_results": {"notes": ["By their coarse meshes of k-points, the list's energies can be several meV off.", "The polarisation is averaged over about 0.1 eV, and is negative since it favours the minority spin.", "This is the lowest state found from 12 collinear starts. The list's distances and energies, per Co or Ni atom, are from rougher runs with fewer k-points, on the structure relaxed from parallel spins. With the two compared states relaxed and with the full k-points, the best other state lies 5.4 meV per Co or Ni atom higher. The best other state turns over less often than the simplest orders do, as with two layers up and two down, or unevenly, as with one spin in four. Against parallel spins, the lowest of the simplest lies at +29 meV per Co or Ni atom with the full k-points. The list leaves out further states, from +45 up."]}}